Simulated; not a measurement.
{"formula": "CoNb2O6", "space_group": "Pbcn", "property": "relaxed structure and ground state", "method": {"name": "PBEsol", "program": "dft", "in_general": "The crystal is relaxed with density functional theory in a plane-wave PAW code, using PBEsol, a GGA functional, with spin. DFT starts from a learned potential's guess (PET-MAD or PET-OMat) where that lies near the starting structure, and from the starting structure too where the guess goes far. A few collinear magnetic orders are tried wherever a moment survives, and the relaxation keeps the starting symmetry unless such an order lowers it. All this is at 0 K, for perfectly ordered crystals, without zero-point energy, spin–orbit coupling, a Hubbard U or long-range dispersion forces.", "caveats": ["The ground state's runs didn't search the filling of the open d or f shell, so a state of lower energy, perhaps with a gap, may have been missed."]}, "caution": "Some of these results are doubtful; see the notes after them.", "structure": {"cell": {"a": 14.042, "b": 5.675, "c": 4.985}, "sites": [["Co", "4c", 0, 0.1442, 0.25], ["Nb", "8d", 0.1592, 0.3203, 0.7389], ["O", "8d", 0.0781, 0.1199, 0.913], ["O", "8d", 0.0939, 0.3894, 0.4114], ["O", "8d", 0.2444, 0.3797, 0.0699]], "relaxed_in": "PBEsol", "starting_structure": "a measured one from the Crystallography Open Database", "before_relaxation": {"space_group": "Pbcn", "cell": {"a": 14.148, "b": 5.712, "c": 5.045}, "sites": [["Co", "4c", 0, 0.1818, 0.25], ["Nb", "8d", 0.1616, 0.3242, 0.7445], ["O", "8d", 0.0753, 0.1153, 0.8884], ["O", "8d", 0.0952, 0.3966, 0.4329], ["O", "8d", 0.2477, 0.3762, 0.0693]]}}, "values": {"volume_Å3_per_atom": 11.03, "density_g_per_cm3": 5.7, "formation_energy_eV_per_atom": -2.264, "band_gap_eV": 0.0, "magnetic_order": "ferromagnetic", "net_spin_moment_μB_per_formula_unit": 3.0, "largest_atomic_spin_moment_μB": 2.4}, "measured": ["Measured at an unlisted temperature: a = 14.148 Å, b = 5.712 Å and c = 5.045 Å (Weitzel, Zeitschrift für Kristallographie 144, 238, 1976; COD 8103680). The relaxed volume is 2.6% smaller. In the measured cell, the relaxed fractional coordinates put every atom within 0.22 Å of its measured place."], "notes_on_the_results": {"notes": ["Relaxed CoNb₂O₆: space group Pbcn, 36 atoms in the primitive cell, 11.03 Å³ per atom, 5.70 g/cm³", "Neighbours: Co has 6 O (2 at 2.01, 2 at 2.03 and 2 at 2.08 Å) [CoO₆ octahedron, angles 85 to 96°]. Nb has 6 O at 1.83 to 2.24 Å [NbO₆ octahedron, uneven bonds, angles 77 to 106°]. O1 has 1 Nb at 1.83 Å and 2 Co at 2.01 and 2.03 Å. O2 has 2 Nb at 1.91 and 2.07 Å and 1 Co at 2.08 Å. O3 has 3 Nb (1 at 1.96, 1 at 2.07 and 1 at 2.24 Å). The shortest Co–Co distance is 2.98 Å, Nb–Nb 3.22 Å and Co–Nb 3.45 Å.", "Formation energy: −2.264 eV per atom, from ferromagnetic hcp Co (space group P6_3/mmc), bcc Nb (space group Im-3m) and O₂ molecules.", "Magnetism: undecided, since the lowest states are too close to rank with confidence. One has opposed spins and no net moment, and the results here are for another, which is ferromagnetic, with a net moment of 3.00 μB per formula unit (μ₀M = 0.352 T). The moments within atomic spheres, whose radii are about 0.4 of each atom's shortest bond and so grow with it, are Co 2.40, O1 0.09, O2 0.04 μB.", "This is the lowest state found from 12 collinear starts. On the structure relaxed from parallel spins, rougher runs with fewer k-points give the states these energies in meV per Co, by the share of Co–Co pairs that are opposed: parallel, 0; none at 2.98 Å, none at 4.75 Å, none at 5.67 Å and half at 7.55 Å, +0.1; none at 2.98 Å, none at 4.75 Å, none at 5.67 Å and all at 7.55 Å, +0.2; none at 2.98 Å, all at 4.75 Å, all at 5.67 Å and half at 7.55 Å, +1.3; all at 2.98 Å, all at 4.75 Å, none at 5.67 Å and none at 7.55 Å, +33. With the full k-points, and relaxed only where that promised a gain, the best other state of short period lies 0.1 meV per Co higher. An order that turns over less often, as with two layers up and two down, or unevenly, as with one spin in four, lies closer to parallel spins, at +0.1 meV per Co with the full k-points, but isn't counted as the best other state. The list leaves out further states, from +8.9 up.", "Band gap (PBEsol): none, or under 0.05 eV. Its Fermi level lies about 0.2 eV below a gap of about 0.4 eV, with 4 holes between them for every 36 atoms. The density of states at the Fermi level, averaged over about 0.1 eV, is 0.19 per eV per atom. Its spin polarisation is 100%, in favour of the minority spin. It is a half-metal: the majority spin has a gap of 2.01 eV, with the Fermi level 0.66 eV above the gap's lower edge."]}, "run_times": {"this_calculation": ["The learned potential PET-OMat, first guess at the structure, which DFT may not use (36 atoms): 11 s on 4 vCPUs (Intel Xeon).", "PBEsol single point, 6 runs (36 atoms): from 16 s (50 k-points, light settings) to 53 s (50 k-points, spin-polarised, light settings) on 4 vCPUs, summing to 3.6 min.", "PBEsol single point, 14 runs (spin-polarised): from 10 s (36 atoms, 64 k-points, light settings) to 2.0 min (72 atoms, 30 k-points, light settings) on 16 vCPUs, summing to 12 min.", "PBEsol relaxation, 4 runs: from 21 s (36 atoms, 100 k-points, spin-polarised, 2 steps) to 61 s (36 atoms, 50 k-points, spin-polarised, 7 steps) on 16 vCPUs, summing to 2.7 min.", "PBEsol single point with band energies, 2 runs (36 atoms, 240 k-points, spin-polarised): 35 s (bands at 14 k-points) and 64 s (bands at 126 k-points) on 16 vCPUs (AMD EPYC).", "Together these used 4.7 vCPU-hours."]}}